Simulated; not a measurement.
{"formula": "CaThSi2O7", "space_group": "C2", "property": "orbital make-up of the electronic states", "method": {"name": "r²SCAN, with Löwdin's projections of the states", "program": "our DFT code", "known_error": "In our tests on 61 crystals, our DFT code and VASP agreed within 0.05 eV on a centre and 1 point on a share nine times in ten, but another choice of orbitals often changes a share by 10 to 60% of itself, and typically moves a centre by 0.1 eV, or by 0.3 for an early metal's d and 0.7 for a metal's p."}, "notes": ["Our DFT code projects the states on free atoms' orbitals, made orthogonal by Löwdin's method, and our own script averages over energy, so counts and shares are approximate.", "A shell's centre is the mean energy of the middle 80% of its filled states, over all its element's atoms, and its marks are the means around their 10% and 90% points. Its count includes its share of the bonds, so a formally empty shell has one too.", "What a shell has below the lowest energy that is counted, as in the 2s bands of N, O and F, is left out, so its count can be short.", "Energies are from the valence-band top, and states are counted down to −12 eV. A shell may have gaps between its marks, so its centre is a mean and needn't be a level. Weight in a distant band can pull a mark far out, and the centre too.", "The shares of the highest filled and the lowest empty state are means over any states that are degenerate with them. Those within 0.3 eV can differ, since a flatter band nearby can outweigh that state.", "In reality the 5f states of Th are much changed by spin–orbit coupling and by correlation, which are left out, so their figures are only a rough guide.", "The empty d shell of Ca is projected on for the shares, and not for the counts.", "The d shells of Ca and Th are wide enough to take in part of the neighbours' states, so their weight in the filled states can be too high.", "The f shell of Th is empty in the free atom, so its count is mixed in from other states, and its weight in the filled states depends much on the projection.", "r²SCAN puts the empty f levels of Th too low, so their share of the lowest empty states can be too high.", "These states are calculated without spin–orbit coupling, which would split Th 5f and Th 6d.", "The remaining notes are on the crystal's structure and ground state.", "The gap in r²SCAN is typically 20 to 30% too narrow, by our tests."], "caution": "Some of these results are doubtful; see the notes after them.", "structure": {"cell": {"a": 7.049, "b": 9.202, "c": 4.781, "beta": 101.44}, "sites": [["Ca", "2a", 0, 0, 0], ["Th", "2a", 0, 0.6111, 0], ["Si", "4c", 0.2144, 0.3033, 0.4159], ["O", "2b", 0, 0.3031, 0.5], ["O", "4c", 0.1279, 0.8023, 0.2861], ["O", "4c", 0.2297, 0.4491, 0.228], ["O", "4c", 0.24, 0.1581, 0.2308]], "relaxed_in": "r²SCAN", "starting_structure": "a calculated one from the Alexandria database"}, "values": {"filled_shells": {"Th 6d": {"electrons_per_atom": 1.3, "centre_eV": -2.88, "lower_mark_eV": -4.7, "upper_mark_eV": -0.8}, "Th 5f": {"electrons_per_atom": 0.6, "centre_eV": -1.6, "lower_mark_eV": -3.9, "upper_mark_eV": -0.3}, "Si 3p": {"electrons_per_atom": 0.9, "centre_eV": -3.66, "lower_mark_eV": -5.8, "upper_mark_eV": -1.8}, "O 2p": {"electrons_per_atom": 5.1, "centre_eV": -2.01, "lower_mark_eV": -4.7, "upper_mark_eV": -0.3}}, "shares_within_0.3_eV_of_the_valence_band_top_percent": {"O 2p": 93, "Th 5f": 2, "Th 6d": 1, "Ca 3d": 1, "the rest": 2}, "shares_within_0.3_eV_of_the_conduction_band_bottom_percent": {"Th 5f": 18, "Th 6d": 18, "O 2p": 5, "Si 3p": 3, "Ca 3d": 1, "the rest": 57}, "shares_of_the_highest_filled_state_percent": {"O 2p": 95, "Th 5f": 3, "Th 6d": 1, "the rest": 1}, "shares_of_the_lowest_empty_state_percent": {"Th 6d": 15, "Th 5f": 12, "O 2p": 3, "Si 3p": 3, "Ca 3d": 1, "the rest": 67}}, "ground_state": {"method": "r²SCAN", "program": "our DFT code", "energy_above_hull_meV_per_atom": 46, "magnetic_order": "none"}, "notes_on_the_results": {"notes": ["The rest of the states lies in shells that aren't named, such as most elements' outer s, or in no orbital, as between the atoms. At the conduction-band bottom it is so large that the named shells are a poor description. Most metals' empty p shells aren't projected on, so their neighbours' counts and shares take in part of that weight."]}, "run_times": {"this_property": ["Our DFT code, r²SCAN single point with density of states, 2 runs (11 atoms, 150 k-points, 1,200-point k-mesh for the density of states): 36 to 39 s each on 16 vCPUs (Intel Xeon).", "Of these, the runs added for the analysis of the shells (methods run: r²SCAN) used 10 vCPU-minutes.", "Of these, the runs added for the analysis of the band edges (methods run: r²SCAN) used 9.6 vCPU-minutes.", "A calculation may also rest on runs that weren't added for it."]}}